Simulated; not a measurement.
{"formula": "HfMo2", "space_group": "I4/mmm", "property": "Bader charges", "method": {"name": "r²SCAN, with Bader's analysis of the density", "program": "our DFT code", "known_error": "In our tests on over 100 crystals, our DFT code's and VASP's mean charges of an element differed by 0.01 e in the median, and by about 0.3 e at most, in perchlorates, where our DFT code's match a calculation with all the electrons."}, "notes": ["A Bader charge is not an oxidation state: in a salt it's usually smaller, and in an alloy it also counts how the atoms share the space.", "Our own script averages the atoms' charges, and gives any maximum of the density on a bond between two like atoms of a non-metal or metalloid to those atoms.", "Electrons between the atoms, as in an electride, count as an atom's unless the density has a maximum there.", "The values leave out spin–orbit coupling."], "values": {"mean_charges_e": {"Hf": 1.09, "Mo": -0.54}, "mean_basin_volumes_Å3": {"Hf": 14.8, "Mo": 18.5}}, "structure": {"cell": {"a": 3.212, "c": 10.044}, "sites": [["Hf", "2a", 0, 0, 0], ["Mo", "4e", 0, 0, 0.3207]], "relaxed_in": "r²SCAN", "starting_structure": "a calculated one from the Alexandria database"}, "ground_state": {"method": "r²SCAN", "program": "our DFT code", "energy_above_hull_meV_per_atom": 48, "magnetic_order": "none"}, "notes_on_the_results": {"notes": ["The remaining notes are on the crystal's structure and ground state.", "The crystal lies 48 meV per atom above another structure of this formula, a measured one (COD 1522747) in space group Fd-3m."]}, "run_times": {"this_property": ["Our DFT code, r²SCAN single point with Bader charges (3 atoms, 3,969 k-points): 31 s on 4 vCPUs (Intel Xeon)."]}}